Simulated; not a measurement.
{"formula": "Y3Rh", "space_group": "Pnma", "property": "phonon-limited electrical resistivity", "method": {"name": "An attempt at harmonic phonons and their coupling to each spin's electrons by linear response in PBEsol, without spin–orbit coupling", "program": "dft", "known_error": "It leaves out magnons and disorder of the spins, and in our tests it gave 0.24 to 0.79 times the measured resistivities of seven magnets that are ordered at 300 K, and Fe's current a polarisation of 21%, against 77% measured in a film (arXiv:2412.20531)."}, "notes": ["It's in PBEsol since we don't run r²SCAN's linear response on magnets."], "caution": "The crystal's structure or ground state is in some doubt; see the notes after the results.", "structure": {"cell": {"a": 7.149, "b": 9.6, "c": 6.356}, "sites": [["Y", "4c", 0.0392, 0.25, 0.1407], ["Y", "8d", 0.1726, 0.0652, 0.6749], ["Rh", "4c", 0.3807, 0.25, 0.9435]], "relaxed_in": "r²SCAN", "starting_structure": "a calculated one from the Materials Project"}, "values": {"resistivity_300K_microohm_cm": null}, "ground_state": {"method": "r²SCAN", "program": "dft", "energy_above_hull_meV_per_atom": 0, "magnetic_order": "ferromagnetic"}, "notes_on_the_results": {"notes": ["No value is given. PBEsol loses its moments, so the response would be of another state than the ground state's. Either state may be the real one.", "The remaining notes are on the crystal's structure and ground state.", "DFT often gives a metal weak moments that the real one lacks, so this one's may not be real."]}, "run_times": {"this_property": ["PBEsol single point, 2 runs (16 atoms): 11 s (24 k-points, spin-polarised) and 43 s (240 k-points) on 4 vCPUs.", "PBEsol single point (16 atoms, 240 k-points, spin-polarised): 37 s on 16 vCPUs (Intel Xeon).", "PBEsol relaxation (16 atoms, 96 k-points, 6 steps): 25 s on 16 vCPUs (Intel Xeon).", "Together these used 20 vCPU-minutes."]}}